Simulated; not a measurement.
{"formula": "Na4NiPd3O8", "space_group": "C2/m", "property": "magnetic ground state among collinear orders", "method": {"name": "r²SCAN+U (U = 2.4 eV on Ni)", "program": "dft", "known_error": "On oxides and halides with a U in our tests, it told rightly whether a magnet has a net moment or is an antiferromagnet in 158 of 184, missed measured ordered moments by 0.3 μB on average, and gave an order to 10 of 11 that really have none. Its competing phases and elements may have used any of our builds. Put on one zero, their energies agreed within 0.13 meV per atom in nine of ten, but about one magnetic run in fifty ended in another state."}, "notes": ["The moments are spins alone, and a site's is that within a sphere whose radius is about 0.4 of its atom's shortest bond.", "A label such as O2 counts that element's sites, in the structure's order.", "In our tests on oxides of divalent Mn or Ni, the gap in r²SCAN with a U was mostly too narrow, by up to 1.8 eV."], "caution": "Some of these results are doubtful; see the notes after them.", "structure": {"cell": {"a": 11.444, "b": 6.04, "c": 6.17, "beta": 122.58}, "sites": [["Na", "2a", 0, 0, 0], ["Na", "2b", 0, 0.5, 0], ["Na", "4f", 0.25, 0.25, 0.5], ["Ni", "2c", 0, 0, 0.5], ["Pd", "2d", 0, 0.5, 0.5], ["Pd", "4e", 0.25, 0.25, 0], ["O", "4i", 0.2239, 0, 0.1871], ["O", "4i", 0.2411, 0, 0.7701], ["O", "8j", 0.0381, 0.255, 0.7524]], "relaxed_in": "r²SCAN+U (U = 2.4 eV on Ni)", "starting_structure": "a calculated one from the Alexandria database"}, "values": {"magnetic_order": "antiferromagnetic", "kind_of_order_is_decided_in_this_method": true, "net_moment_μB_per_formula_unit": 0.0, "site_moments_μB": {"Ni": [1.68, -1.68], "O2": [0.04, -0.04], "O3": [0.04, -0.04]}, "list_of_orders": [{"order": "the ground state's order (spins opposed in all of the Ni–Ni pairs at 6.04 Å, all at 6.17 Å and half at 6.47 Å)", "energy_meV_per_magnetic_atom": -1.9}, {"order": "spins opposed in all of the Ni–Ni pairs at 6.04 Å, none at 6.17 Å and half at 6.47 Å", "energy_meV_per_magnetic_atom": -1.8}, {"order": "spins opposed in none of the Ni–Ni pairs at 6.04 Å, all at 6.17 Å and half at 6.47 Å", "energy_meV_per_magnetic_atom": -0.4}, {"order": "spins opposed in none of the Ni–Ni pairs at 6.04 Å, none at 6.17 Å and all at 6.47 Å", "energy_meV_per_magnetic_atom": -0.4}, {"order": "parallel spins", "energy_meV_per_magnetic_atom": 0}]}, "ground_state": {"method": "r²SCAN+U", "program": "dft", "energy_above_hull_meV_per_atom": 51}, "notes_on_the_results": {"notes": ["By their coarse meshes of k-points, the list's energies can be several meV off.", "Spins are opposed in all of the Ni–Ni pairs at 6.04 Å and in all at 6.17 Å. The spins form alternating (1 1 −1) layers, 4.3 Å apart. With its spins parallel, the net moment is 2.00 μB per formula unit, which counts the spin outside the spheres too.", "This is the lowest state found from seven collinear starts. The list's distances and energies, per Ni, are from rougher runs with fewer k-points, on the structure relaxed from parallel spins. With the full k-points, and relaxed only where that promised a gain, this state lies 1.9 meV per Ni below parallel spins. Relaxing this order promised next to no gain, so its structure is the one to which the parallel start relaxed. The list leaves out the state without moments, which lies at +1622.", "The electrons with a U may settle in several states, and this is the lowest that a search found in this cell."]}}